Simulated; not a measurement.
{"material": "amorphous In₆₀Sn₂₄Si₁₆ oxide", "nominal_atomic_percent": {"In": 22.22, "O": 62.96, "Si": 5.93, "Sn": 8.89}, "how_its_cells_were_made": "The learned potential PET-MAD-S 1.6 cooled 6 melts of about 99 atoms (starting temperature 3400 to 4200 K) at 76 to 250 K/ps, with its pressure corrected to DFT's, to 45% of their starting temperature, and then to 300 K in a few ps. VASP, in r²SCAN+rVV10 without spin, then relaxed each glass's atoms and volume at 0 K. Springs kept the hot anions from pairing. So fast a quench leaves more disorder than a real glass has, and the composition may really crystallise or unmix.", "cell": "Number 2 of 6. One cell's values scatter about the glass's.", "atoms_in_the_cell": {"In": 22, "O": 63, "Si": 6, "Sn": 9}, "structure": {"method": "A learned potential's quench, last relaxed in r²SCAN+rVV10 by our DFT code.", "cubic_cell_side_angstrom": 10.946, "positions_angstrom": {"In": [[4.86, 9.32, 10.42], [3.82, 7.75, 4.62], [2.67, 6.91, 9.03], [1.44, 10.62, 4.93], [9.92, 1.42, 9.7], [10.67, 10.5, 1.57], [0.05, 7.64, 2.93], [1.29, 2.16, 2.04], [6.66, 5.43, 3.34], [8.25, 2.44, 3.22], [10.5, 4.53, 5.01], [10.21, 4.63, 1.76], [8.12, 10.12, 3.77], [10.48, 5.98, 8.8], [7.33, 0.03, 0.43], [9.09, 1.13, 6.6], [2.48, 5.26, 2.66], [4.52, 2.11, 10.94], [3.79, 1.8, 6.79], [6.21, 0.22, 6.1], [0.45, 9.67, 8.47], [7.7, 3.69, 10.73]], "O": [[3.07, 5.84, 4.72], [5.41, 7.49, 3.35], [9.57, 9.16, 2.61], [1.45, 5.27, 9.25], [3.57, 5.57, 7.29], [9.38, 4.93, 10.46], [1.98, 9.74, 6.92], [4.59, 1.09, 4.73], [10.3, 3.07, 3.21], [1.21, 4.18, 1.08], [10.07, 6.65, 1.34], [6.68, 4.64, 7.7], [10.23, 2.79, 6.1], [6.4, 3.43, 3.86], [0.46, 5.6, 3.44], [2.72, 3.24, 3.17], [1.93, 1.45, 5.9], [5.42, 0.34, 10.56], [9.67, 10.17, 9.74], [2.64, 2.62, 8.34], [7.76, 10.55, 7.37], [7.04, 9.22, 10.19], [1.44, 4.34, 6.23], [1.02, 8.83, 1.2], [8.55, 5.39, 4.4], [3.82, 4.17, 10.61], [4.18, 8.12, 6.7], [5.41, 7.68, 0.68], [8.06, 4.12, 1.86], [4.87, 1.46, 2.15], [0.13, 3.08, 9.12], [9.9, 8.75, 7.25], [6.76, 5.56, 10.79], [7.51, 7.17, 2.05], [0.84, 7.73, 8.83], [3.98, 3.6, 5.61], [9.06, 7.43, 9.54], [3.64, 9.52, 1.4], [1.1, 0.33, 3.0], [10.11, 10.54, 5.31], [8.69, 8.26, 5.05], [2.45, 7.43, 2.77], [4.71, 5.11, 2.14], [10.9, 1.3, 0.61], [8.32, 0.58, 2.22], [6.14, 9.88, 4.47], [7.17, 7.53, 7.55], [3.27, 9.7, 4.23], [10.87, 0.73, 7.87], [6.15, 6.2, 5.52], [8.23, 1.74, 10.79], [6.31, 9.68, 1.99], [5.84, 2.09, 7.09], [9.79, 5.77, 6.81], [4.77, 6.75, 9.28], [8.23, 2.47, 8.11], [2.5, 1.9, 0.19], [6.05, 2.98, 9.61], [0.46, 8.4, 4.9], [7.85, 1.1, 4.89], [2.94, 7.1, 0.29], [3.36, 9.12, 9.01], [4.46, 10.74, 7.24]], "Si": [[2.97, 4.82, 5.98], [6.71, 3.04, 8.08], [10.06, 8.93, 5.65], [3.51, 9.44, 7.41], [6.15, 8.06, 2.06], [2.54, 8.3, 1.37]], "Sn": [[4.55, 2.81, 3.73], [8.11, 6.52, 6.01], [1.89, 3.55, 10.11], [8.41, 6.66, 0.27], [4.69, 10.61, 3.14], [4.79, 5.82, 0.2], [8.26, 9.04, 8.6], [5.49, 6.27, 7.46], [0.89, 2.53, 7.26]]}}, "density": {"method": "The volume that VASP's r²SCAN+rVV10 gave after the learned potential's quench.", "known_error": "It was 4% from the measured density (root mean square) in 45 oxide glasses and dense films.", "g_per_cm3": 6.04}, "thermal_conductivity": {"method": "Calculated by the harmonic theory of Allen and Feldman, in r²SCAN+rVV10 without spin, by our plane-wave PAW DFT code. That relaxed the cell's atoms again at its volume, to 0.003 eV/Å, and found its force constants by perturbation theory, at 500 eV and Γ. They were interpolated to 4×4×4 wavevectors, with the long-ranged forces of the Born charges. A mode's diffusivity sums its couplings to the others by the heat flux, and we gave that sum's delta function a Gaussian's standard deviation of 1.1 meV, which is four spacings of the lower half of the modes. The modes have Bose–Einstein statistics, and the structure is frozen at every temperature. Anharmonicity, the long free paths of sound waves, any electrons' heat and a film's interfaces are left out.", "known_error": "It usually reads low, and it failed its check on films. For about 55 bulk oxide glasses at room temperature, it gave a median 0.8 of the measured value, and 0.65 to 1.1 for eight in ten. About a quarter of those were measured as diffusivities, which we multiplied by our own heat capacities. For 19 oxide and nitride films the median was 0.8 too, but that range was 0.5 to 1.6, and it predicted the changes between one laboratory's films no better than assuming none. In–Zn and In–Ga–Zn oxides read 0.45 to 0.75, and no oxide of Hf or Zr could be checked. Other temperatures are nearly unchecked, and the cold values can be much lower still, as Si₃N₄'s was at 100 K.", "at_300_k_w_per_m_k": 0.691, "along_x_y_and_z_at_300_k_w_per_m_k": [0.711, 0.733, 0.631], "by_temperature_w_per_m_k": {"100 K": 0.404, "150 K": 0.523, "200 K": 0.601, "250 K": 0.654, "300 K": 0.691, "400 K": 0.737, "500 K": 0.763, "600 K": 0.778}}, "dielectric_response": {"method": "Perturbation theory in r²SCAN+rVV10 by our DFT code, on a shifted 2×2×2 mesh, with the ions' part from the harmonic modes at Γ. One soft mode can dominate that part in a cell.", "known_error": "These weren't themselves checked against measurements. In 356 oxide cells both constants were a median 2% above those of a method in VASP, whose static constant erred by about 25% against measured oxides. That one was 1.6 to 1.8 times too high for five of nine films with much La or Zr, and only 0.4 to 0.6 of the four highest measured constants, those of Nb₂O₅, SrTa₂O₆, LaLuO₃ and a bismuth borate.", "electronic_dielectric_constant": 3.96, "static_dielectric_constant": 12.4, "mean_born_charges_e": {"In": 3.28, "O": -2.03, "Si": 3.26, "Sn": 4.01}}, "notes_on_the_results": {"remarks": ["1 of the 6 melts showed Bragg peaks at first, and ended amorphous only when cooled again, faster."]}, "run_times": ["r²SCAN+rVV10 relaxation, perturbation theory with a field and Allen–Feldman sums in our DFT code (100 atoms): 686 s on 16 vCPUs (AMD EPYC)."]}